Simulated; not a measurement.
{"formula": "MgCu2Ga3", "space_group": "Immm", "property": "plasma frequency and Fermi velocity", "method": {"name": "r²SCAN", "program": "The DFT code and BoltzTraP2 26.3.1", "known_error": "In our tests on 28 metals, its plasma frequencies missed the measured ones by 13% in the median and were mostly too high, most of all in the magnets Fe and FeSn, at 1.7 and 2.6 times the measured."}, "notes": ["BoltzTraP2 interpolated the bands from 3449 irreducible k-points. The sums over the Fermi surface are at 300 K, without spin–orbit coupling. The plasma frequency is Drude's, unscreened. All electrons are taken to have one mean free path λ, which isn't calculated. Correlations that make electrons heavier are left out."], "values": {"plasma_frequency_eV": 6.05, "rms_fermi_velocity_1e5_m_per_s": 8.7, "resistivity_times_mean_free_path_1e-16_ohm_m2": 12.4, "lowest_plasma_frequency_eV": 5.18, "highest_plasma_frequency_eV": 7.14, "resistivity_times_mean_free_path_along_best_axis_1e-16_ohm_m2": 9.28, "resistivity_times_mean_free_path_along_worst_axis_1e-16_ohm_m2": 16.5}, "structure": {"cell": {"a": 3.887, "b": 7.866, "c": 12.186}, "sites": [["Mg", "4i", 0, 0, 0.376], ["Cu", "4g", 0, 0.3445, 0], ["Cu", "4j", 0.5, 0, 0.203], ["Ga", "4h", 0, 0.3416, 0.5], ["Ga", "8l", 0, 0.2087, 0.1777]], "relaxed_in": "r²SCAN", "starting_structure": "a calculated one from the Alexandria database"}, "ground_state": {"method": "r²SCAN", "program": "dft", "energy_above_hull_meV_per_atom": 57, "magnetic_order": "none"}, "notes_on_the_results": {"notes": ["The plasma frequency is 7.14 eV along a, 5.67 along c and 5.18 along b, with a root mean square of 6.05. On their own k-mesh, these sums have 0.29 states per eV and atom at the Fermi level.", "The resistivity times λ is 9.28 × 10⁻¹⁶ Ω m² along a, 13.7 along c and 16.5 along b, with a harmonic mean of 12.4."]}, "run_times": {"this_property": ["r²SCAN single point with band energies, 12 runs (12 atoms, 288 k-points): from 9 s (bands at 76 k-points) to 49 s (bands at 1,150 k-points) on 16 vCPUs (AMD EPYC), summing to 5.5 min.", "BoltzTraP2, band interpolation and Boltzmann transport, 4 runs (12 atoms, 8 bands): from 12 s (485 irreducible k-points) to 30 s (1,272 irreducible k-points) on 4 vCPUs (AMD EPYC), summing to 71 s.", "BoltzTraP2, band interpolation and Boltzmann transport (12 atoms, 8 bands, 3,449 irreducible k-points): 45 s on 32 vCPUs (Intel Xeon).", "Together these used 2.0 vCPU-hours."]}}